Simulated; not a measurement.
{"formula": "Y4Mg3Al", "space_group": "R-3m", "property": "electric field gradients and quadrupole couplings", "method": {"name": "r²SCAN", "program": "dft", "known_error": "In our tests on 74 crystals, 83 quadrupole couplings of various elements lay typically 10% from the measured ones, and within 25% four times in five, though small ones can be far off."}, "notes": ["The gradients are for atoms at rest. Vzz is the tensor's principal value of largest size. A coupling is the size of eQVzz/h, for the isotope's tabulated quadrupole moment Q (Stone, IAEA, INDC(NDS)-0833, 2021). A site's number counts its element's sites in the structure's order."], "caution": "Some of these results are doubtful; see the notes after them.", "structure": {"cell": {"a": 5.306, "c": 26.021}, "sites": [["Y", "6c", 0, 0, 0.1285], ["Y", "6c", 0, 0, 0.3788], ["Mg", "3a", 0, 0, 0], ["Mg", "6c", 0, 0, 0.2535], ["Al", "3b", 0, 0, 0.5]], "relaxed_in": "r²SCAN", "starting_structure": "a calculated one from the Alexandria database"}, "values": {"sites": {"Y1": {"Vzz_1e21_V_per_m2": 0.66, "asymmetry": 0.0}, "Y2": {"Vzz_1e21_V_per_m2": -1.03, "asymmetry": 0.0}, "Mg1": {"Vzz_1e21_V_per_m2": -0.1, "asymmetry": 0.0, "isotope": "25Mg", "quadrupole_coupling_size_MHz": 0.504, "highest_NQR_line_MHz": 0.151}, "Mg2": {"Vzz_1e21_V_per_m2": 0.08, "asymmetry": 0.0, "isotope": "25Mg", "quadrupole_coupling_size_MHz": 0.401, "highest_NQR_line_MHz": 0.12}, "Al": {"Vzz_1e21_V_per_m2": -0.13, "asymmetry": 0.0, "Vzz_axis": "along c (towards a neighbouring Y)", "isotope": "27Al", "quadrupole_coupling_size_MHz": 0.464, "highest_NQR_line_MHz": 0.139}}}, "ground_state": {"method": "r²SCAN", "program": "dft", "energy_above_hull_meV_per_atom": 3, "magnetic_order": "none"}, "notes_on_the_results": {"notes": ["By Löwdin's projections, Al's p orbital along the axis of Vzz holds 0.97 electrons, and the two across it 0.96 each on average. These counts move charge from anions to cations, so they compare only between sites with like neighbours, and to about 0.03 electron. In our tests an imbalance of under 0.2 electron followed the gradient poorly.", "At Y1, Y2, Mg1 and Mg2, a coarser mesh of k-points may change the gradient by up to a quarter, or by 0.04 × 10²¹ V/m² where it is small."]}, "run_times": {"this_property": ["r²SCAN single point with electric field gradients (8 atoms, 2,048 k-points): 8 s on 16 vCPUs (AMD EPYC).", "r²SCAN single point with electric field gradients (8 atoms, 864 k-points): 16 s on 4 vCPUs (AMD EPYC).", "r²SCAN single point (8 atoms, 500 k-points): 13 s on 4 vCPUs (AMD EPYC).", "Together these used 4.1 vCPU-minutes."]}}